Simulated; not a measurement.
{"formula": "Ca2GaAlO5", "space_group": "Ima2", "property": "a calculation that gave no result", "of": {"calculation": "a search for hops corrected by DFT", "settings": {"ion": "O", "by": "vacancy", "directions": 1}}, "method": {"name": "a search for hops corrected by DFT, for the crystal as relaxed in r²SCAN", "program": "UPET 0.3.1, and the DFT code"}, "notes": ["The remaining notes are on the crystal's structure and ground state.", "The gap in r²SCAN is typically 20 to 30% too narrow, by our tests."], "structure": {"cell": {"a": 14.725, "b": 5.388, "c": 5.236}, "sites": [["Ca", "8c", 0.1056, 0.0222, 0], ["Ga", "4b", 0.25, 0.5685, 0.0443], ["Al", "4a", 0, 0, 0.4926], ["O", "4b", 0.25, 0.6117, 0.4026], ["O", "8c", 0.0095, 0.7475, 0.2435], ["O", "8c", 0.1375, 0.0549, 0.4733]], "relaxed_in": "r²SCAN", "starting_structure": "a calculated one from the Open Quantum Materials Database"}, "ground_state": {"method": "r²SCAN", "program": "dft", "energy_above_hull_meV_per_atom": 0, "magnetic_order": "none"}, "notes_on_the_results": {"notes": ["No barrier is given for O by vacancies, since DFT didn't settle the saddle in 10 steps from the learned potential's structure. The search ran in the learned potential PET-MAD, in a supercell of 72 atoms that repeats every 7.5 Å, with the crystal's lattice held. The vacancy is made by removing O²⁻, against a uniform background charge. As the potential relaxes it in this supercell, without DFT, the vacancy is lowest at O3. It is 0.33 eV higher at O1 and 2.60 eV higher at O2. In r²SCAN, O2 is the lowest, and O3 is 0.45 eV higher and O1 is 1.10 eV higher. Energies are counted from the vacancy's lowest form, and the potential's values, in the same supercell, are in brackets. Those values and all of the potential's other figures below come from structures that the potential relaxed and DFT didn't. The potential's figures are counted from its own lowest form, which it puts 2.60 eV below the one that is lowest in r²SCAN. The vacancy's hops calculated in r²SCAN are one from O3 to O1, of 3.45 Å, with its saddle at 2.11 eV (2.73); one from O3 to O1, of 3.53 Å, at 3.53 eV (2.79). DFT's steps broke off before they had settled the saddle at 3.53 eV, so that energy is only the last step's, and is no result. The potential's own energies, on structures that it relaxed and DFT didn't, give 2.79 eV in this supercell. DFT has no energy for the saddle that limits the path, so none of its figures counts as a value. The potential's own figures are also in doubt, since the vacancy's forms shift against each other by 1.85 eV between supercells of 72 and 288 atoms. Within one search, any second potential only recalculates the energies, with no atom moved, and its figures aren't given here."]}, "run_times": {"this_calculation": ["The learned potential PET-MAD, relaxations and nudged elastic bands for a vacancy's hops, then single points of the smaller cell in PET-OMat (71 atoms, at least 11 paths, minima and saddles relaxed again with 287 atoms): 41 min on 16 vCPUs (Intel Xeon).", "The learned potential PET-MAD, finite-difference Hessian to precondition DFT's steps, 5 runs (71 atoms): 68 to 76 s each on 4 vCPUs (AMD EPYC), summing to 5.9 min.", "r²SCAN single point, 42 runs (71 atoms, 1 k-point, charged cell): 16 to 29 s each on 4 vCPUs (Intel Xeon), summing to 17 min.", "Together these used 12 vCPU-hours."]}}